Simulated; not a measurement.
{"formula": "Th5PSe4", "space_group": "I4/mmm", "property": "orbital make-up of the electronic states", "method": {"name": "r²SCAN+rVV10, with Löwdin's projections of the states", "program": "our DFT code", "known_error": "In our tests on 61 crystals, our DFT code and VASP agreed within 0.05 eV on a centre and 1 point on a share nine times in ten, but another choice of orbitals often changes a share by 10 to 60% of itself, and typically moves a centre by 0.1 eV, or by 0.3 for an early metal's d and 0.7 for a metal's p."}, "notes": ["Our DFT code projects the states on free atoms' orbitals, made orthogonal by Löwdin's method, and our own script averages over energy, so counts and shares are approximate.", "A shell's centre is the mean energy of the middle 80% of its filled states, over all its element's atoms, and its marks are the means around their 10% and 90% points. Its count includes its share of the bonds, so a formally empty shell has one too.", "Energies are from the Fermi level, and states are counted down to −12 eV, or −17 for Th 6d, P 3p and Se 4p. A shell may have gaps between its marks, so its centre is a mean and needn't be a level. Weight in a distant band can pull a mark far out, and the centre too.", "Densities of states are of both spins, and are converged to about 5%, except beside narrow peaks and in dips. Those at the Fermi level are averaged over about 0.1 eV, so beside a steep edge they take in its tail.", "The rest of the states lies in shells that aren't named, such as most elements' outer s, or in no orbital, as between the atoms. Most metals' empty p shells aren't projected on, so their neighbours' counts and shares take in part of that weight.", "The d shell of Th is wide enough to take in part of the neighbours' states, so its weight in the filled states and at the Fermi level can be too high.", "The f shell of Th is empty in the free atom, so its count is mixed in from other states, and its weight in the filled states and at the Fermi level depends much on the projection.", "These states are calculated without spin–orbit coupling, which would split Se 4p, Th 5f and Th 6d."], "values": {"filled_shells": {"Th 6d": {"electrons_per_atom": 2.8, "centre_eV": null, "lower_mark_eV": null, "upper_mark_eV": -0.4}, "Th 5f": {"electrons_per_atom": 0.6, "centre_eV": -1.88, "lower_mark_eV": -5.2, "upper_mark_eV": -0.1}, "P 3p": {"electrons_per_atom": 3.6, "centre_eV": -3.4, "lower_mark_eV": -4.6, "upper_mark_eV": -2.5}, "Se 4p": {"electrons_per_atom": 4.2, "centre_eV": -5.12, "lower_mark_eV": -6.2, "upper_mark_eV": -4.2}}, "states_at_the_fermi_level_per_eV_per_atom": 0.64, "mean_states_per_eV_per_atom_in_ranges_from_the_fermi_level": {"−1.5 to 0 eV": 0.48, "−0.3 to 0 eV": 0.62, "0 to 0.3 eV": 0.68, "0 to 1.5 eV": 1.41}, "shares_at_the_fermi_level_percent": {"Th 6d": 54, "Th 5f": 35, "Se 4p": 2, "P 3p": 1, "the rest": 8}, "states_at_the_fermi_level_per_eV_per_atom_of_its_element": {"Th 6d": 0.69, "Th 5f": 0.44, "P 3p": 0.075, "Se 4p": 0.039}}, "structure": {"cell": {"a": 4.176, "c": 29.547}, "sites": [["Th", "2a", 0, 0, 0], ["Th", "4e", 0, 0, 0.2014], ["Th", "4e", 0, 0, 0.4035], ["P", "2b", 0, 0, 0.5], ["Se", "4e", 0, 0, 0.1006], ["Se", "4e", 0, 0, 0.3018]], "relaxed_in": "r²SCAN+rVV10", "starting_structure": "a calculated one from the Alexandria database"}, "ground_state": {"method": "r²SCAN+rVV10", "program": "our DFT code", "energy_above_hull_meV_per_atom": 18, "magnetic_order": "none"}, "notes_on_the_results": {"notes": ["Part of Th 6d lies far down, among the s bands, which pull its lower mark down to −9.3 eV, and can pull its centre too, which comes out at −3.35 eV, so neither is given as a value.", "Within 1.5 eV of the Fermi level the density of states, per eV and atom and averaged over about 0.1 eV, is highest (2.93) at the upper end of that range. Within 1.5 eV of the Fermi level it is lowest (0.30) at the lower end of that range."]}, "run_times": {"this_property": ["Our DFT code, r²SCAN+rVV10 single point with density of states (10 atoms, 9×9×9 k-mesh, 16×16×16 k-mesh for the density of states): 66 s on 16 vCPUs (Intel Xeon)."]}}